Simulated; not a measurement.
{"formula": "Sr3Ge5", "space_group": "Fdd2", "property": "plasma frequency and Fermi velocity", "method": {"name": "r²SCAN", "program": "The DFT code and BoltzTraP2 26.3.1", "known_error": "In our tests on 28 metals, its plasma frequencies missed the measured ones by 13% in the median and were mostly too high, most of all in the magnets Fe and FeSn, at 1.7 and 2.6 times the measured."}, "notes": ["BoltzTraP2 interpolated the bands from 561 irreducible k-points. The sums over the Fermi surface are at 300 K, without spin–orbit coupling. The plasma frequency is Drude's, unscreened. All electrons are taken to have one mean free path λ, which isn't calculated. Correlations that make electrons heavier are left out."], "caution": "Some of these results are doubtful; see the notes after them.", "values": {"plasma_frequency_eV": 1.07, "rms_fermi_velocity_1e5_m_per_s": 2.57, "resistivity_times_mean_free_path_1e-16_ohm_m2": 122, "lowest_plasma_frequency_eV": 0.75, "highest_plasma_frequency_eV": 1.21, "resistivity_times_mean_free_path_along_best_axis_1e-16_ohm_m2": 98.5, "resistivity_times_mean_free_path_along_worst_axis_1e-16_ohm_m2": 200}, "structure": {"cell": {"a": 6.246, "b": 18.846, "c": 14.691}, "sites": [["Sr", "8a", 0, 0, 0], ["Sr", "16b", 0.0182, 0.1696, 0.5019], ["Ge", "8a", 0, 0, 0.5723], ["Ge", "16b", 0.0092, 0.1633, 0.0848], ["Ge", "16b", 0.022, 0.1695, 0.9159]], "relaxed_in": "r²SCAN", "starting_structure": "a calculated one from the Alexandria database"}, "ground_state": {"method": "r²SCAN", "program": "dft", "energy_above_hull_meV_per_atom": 31, "magnetic_order": "none"}, "notes_on_the_results": {"notes": ["The plasma frequency is 1.21 eV along c, 1.18 along a and 0.75 along b, with a root mean square of 1.07. On their own k-mesh, these sums have 0.18 states per eV and atom at the Fermi level.", "The resistivity times λ is 98.5 × 10⁻¹⁶ Ω m² along c, 105 along a and 200 along b, with a harmonic mean of 122.", "In this method it has few carriers, whose number rests on a slight overlap of the bands, so these figures are only rough.", "The remaining notes are on the crystal's structure and ground state.", "Another structure of this formula, one built by analogy with a form of Yb₃Ge₅, in space group P-62m, lies 14 meV per atom below the crystal.", "The ground state's bands, in r²SCAN, touch or overlap only slightly, and that functional can close a real gap."]}, "run_times": {"this_property": ["r²SCAN single point with band energies, 7 runs (16 atoms, 160 k-points): from 32 s (bands at 44 k-points) to 98 s (bands at 259 k-points) on 16 vCPUs (Intel Xeon), summing to 7.8 min.", "BoltzTraP2, band interpolation and Boltzmann transport, 4 runs (16 atoms, 5 bands): from 2 s (44 irreducible k-points) to 3 s (561 irreducible k-points) on 4 vCPUs (AMD EPYC), summing to 10 s.", "Together these used 2.1 vCPU-hours."]}}